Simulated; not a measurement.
{"formula": "KSc2F7", "space_group": "Cmmm", "property": "point defect", "of": {"defect": "Ba on K's site"}, "method": {"name": "HSE06 supercell at one k-point, with the atoms held where r²SCAN left them after a search in PBEsol, and corrected for its size", "program": "VASP 6.6.1, with our DFT code for the band gap and the permittivities, and pydefect 0.10.1 for the correction"}, "notes": ["Charges from +1 to −1 were calculated, in a supercell of 60 atoms whose images lie 10.2 Å apart. There, at one mean-value k-point, away from Γ, VASP relaxed ten defect structures with PBEsol, and then, with r²SCAN, the best at each charge that the defect held. A relaxation stops, often at its first step in the second functional, once it is predicted to gain under 4 meV more in the first or 8 meV in the second, and that gain is counted. One that runs out of steps may have up to 50 meV left. The size correction (after Kumagai and Oba) uses a static permittivity of 7.5 to 11.6 by axis.", "Only the nearest neighbours are listed, so longer bonds may be left out.", "The remaining notes are on the crystal's structure and ground state.", "The gap of a halide in r²SCAN is typically 25 to 35% too narrow, by our tests."], "caution": "Some of these results are doubtful; see the notes after them.", "structure": {"cell": {"a": 6.525, "b": 10.59, "c": 4.043}, "sites": [["K", "2a", 0, 0, 0], ["Sc", "4j", 0, 0.3068, 0.5], ["F", "2c", 0.5, 0, 0.5], ["F", "4i", 0, 0.2968, 0], ["F", "8q", 0.1893, 0.1444, 0.5]], "relaxed_in": "r²SCAN", "starting_structure": "a calculated one from the Materials Project"}, "values": {"host_band_gap_eV": 8.34, "stable_charges": [1, 0], "further_charges_may_be_stable": true, "transition_levels": [{"charges": "+1/0", "above_valence_band_eV": null, "below_conduction_band_eV": null}]}, "ground_state": {"method": "r²SCAN", "program": "our DFT code", "energy_above_hull_meV_per_atom": 0, "magnetic_order": "none"}, "notes_on_the_results": {"notes": ["VASP then ran HSE06 on two of the defect's structures and on the perfect cell, with the atoms held. Those are the states that were stable in r²SCAN or might become so, and the hybrid hasn't tested any other charge. The valence-band top is the perfect cell's highest level, moved by r²SCAN's step from its k-point to the true top, and the gap of 8.3 eV is HSE06's by our DFT code.", "As the Fermi level rises through the gap, the defect's charge goes from +1 to 0. (+1/0) isn't settled: at a charge of 0, the study in r²SCAN, with self-interaction taken out, traps its electron, and the hybrid binds it less than that study does, and by under 0.6 eV if at all, on a structure from that study. It isn't known whether the defect can turn negative.", "Counting from the valence-band top, the study from r²SCAN's energies, in the same gap, has (+1/0) at 6.70 eV. That study's energy at a charge of 0 isn't plain r²SCAN's, whose self-interaction tends to spread a carrier. The trapped electron's energy is taken from its orbital, as calculated in the same structure without that carrier.", "At a charge of +1, it has 10 F at 2.76 to 3.05 Å, where K had 10 F at 2.82 to 3.14 Å.", "With self-interaction taken out, the study in r²SCAN traps an electron 1.64 eV from the conduction-band bottom, at a charge of 0. Methods can differ by half an eV or more on such a carrier, even on one structure.", "At a charge of −1 the extra electrons spread widely from each of the search's usual starting structures that settled in PBEsol, whose conduction band lies too low. So four distorted starting structures were relaxed again at a k-point where that band lies 0.15 eV higher. None gave a settled structure with those electrons localised in the gap. A DX centre isn't ruled out.", "These further numbers aren't settled. A state at a charge of 0 isn't counted, since a carrier is bound less than in r²SCAN with its self-interaction taken out. If it is counted, then by HSE06's own states, at +1 and 0, (+1/0) lies 0.07 eV below the conduction-band bottom.", "No starting structure put a second electron into the first one's distortion, so a state with two may lie lower than any here, which would deepen its level or add one.", "HSE06 often makes so wide a gap too narrow, by a few tenths of an eV or, in the widest, by over 2 eV, so levels may lie further from one edge or both than is given, and one just inside the true gap may be missed."], "on_the_method": {"known_error": "Twenty donors' levels were 0.13 eV from measured ones on average, but the eight deeper than 0.1 eV were 0.3 off and the worst 1.2."}}, "run_times": {"this_property": ["Our DFT code, r²SCAN single point (10 atoms, 72 k-points): 8 s on 4 vCPUs (Intel Xeon).", "Our DFT code, HSE06 single point with band energies (10 atoms, 45 k-points, bands at 3 k-points): 15 s on 16 vCPUs (Intel Xeon).", "Our DFT code, r²SCAN single point with band energies (10 atoms, 175 k-points, bands at 4 k-points): 14 s on 4 vCPUs (Intel Xeon).", "Our DFT code, r²SCAN DFPT Γ-point phonons, permittivity and Born charges with their ground state (10 atoms, 72 k-points, further k-points of its own for the field's response): 17 s on 16 vCPUs (AMD EPYC).", "pydefect, finite-size charge corrections, 17 runs: 2 to 3 s each on 4 vCPUs, summing to 42 s.", "Its runs, timed or not, include those on the perfect crystal, and the semilocal search for the defect's structures."]}}